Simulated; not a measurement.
{"formula": "CsCuO", "space_group": "Cmcm", "property": "Bader charges", "method": {"name": "r²SCAN+rVV10, with Bader's analysis of the density", "program": "our DFT code", "known_error": "In our tests on over 100 crystals, our DFT code's and VASP's mean charges of an element differed by 0.01 e in the median, and by about 0.3 e at most, in perchlorates, where our DFT code's match a calculation with all the electrons."}, "notes": ["A Bader charge is not an oxidation state: in a salt it's usually smaller, and in an alloy it also counts how the atoms share the space.", "Our own script averages the atoms' charges, and gives any maximum of the density on a bond between two like atoms of a non-metal or metalloid to those atoms.", "The remaining notes are on the crystal's structure and ground state.", "r²SCAN+rVV10 puts Cu's and Ag's filled d levels too high, so such a compound's gap is typically 0.8 to 1.5 eV too narrow, and can close."], "structure": {"cell": {"a": 5.958, "b": 10.303, "c": 4.925}, "sites": [["Cs", "4c", 0, 0.317, 0.25], ["Cu", "4a", 0, 0, 0], ["O", "4c", 0, 0.8709, 0.25]], "relaxed_in": "r²SCAN+rVV10", "starting_structure": "a measured one from the Crystallography Open Database"}, "values": {"mean_charges_e": {"Cs": 0.8, "Cu": 0.41, "O": -1.21}, "mean_basin_volumes_Å3": {"Cs": 38.5, "Cu": 20.9, "O": 15.7}}, "ground_state": {"method": "r²SCAN+rVV10", "program": "our DFT code", "energy_above_hull_meV_per_atom": 0, "magnetic_order": "none"}, "run_times": {"this_property": ["Our DFT code, r²SCAN+rVV10 single point with Bader charges (6 atoms, 256 k-points): 17 s on 4 vCPUs (AMD EPYC)."]}}